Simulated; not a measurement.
{"formula": "SiC", "space_group": "R3m", "property": "Bader charges", "method": {"name": "r²SCAN, with Bader's analysis of the density", "program": "our DFT code", "known_error": "In our tests on over 100 crystals, our DFT code's and VASP's mean charges of an element differed by 0.01 e in the median, and by about 0.3 e at most, in perchlorates, where our DFT code's match a calculation with all the electrons."}, "notes": ["A Bader charge is not an oxidation state: in a salt it's usually smaller, and in an alloy it also counts how the atoms share the space.", "Our own script averages the atoms' charges, and gives any maximum of the density on a bond between two like atoms of a non-metal or metalloid to those atoms.", "The remaining notes are on the crystal's structure and ground state.", "The gap in r²SCAN is typically 20 to 30% too narrow, by our tests."], "caution": "The crystal's structure or ground state is in some doubt; see the notes after the results.", "structure": {"cell": {"a": 3.078, "c": 128.413}, "sites": [["Si", "3a", 0, 0, 0], ["Si", "3a", 0, 0, 0.0392], ["Si", "3a", 0, 0, 0.0785], ["Si", "3a", 0, 0, 0.1569], ["Si", "3a", 0, 0, 0.1961], ["Si", "3a", 0, 0, 0.2745], ["Si", "3a", 0, 0, 0.3137], ["Si", "3a", 0, 0, 0.3922], ["Si", "3a", 0, 0, 0.451], ["Si", "3a", 0, 0, 0.5098], ["Si", "3a", 0, 0, 0.5686], ["Si", "3a", 0, 0, 0.6275], ["Si", "3a", 0, 0, 0.6863], ["Si", "3a", 0, 0, 0.7647], ["Si", "3a", 0, 0, 0.804], ["Si", "3a", 0, 0, 0.8824], ["Si", "3a", 0, 0, 0.9216], ["C", "3a", 0, 0, 0.0147], ["C", "3a", 0, 0, 0.0539], ["C", "3a", 0, 0, 0.0932], ["C", "3a", 0, 0, 0.1716], ["C", "3a", 0, 0, 0.2108], ["C", "3a", 0, 0, 0.2892], ["C", "3a", 0, 0, 0.3285], ["C", "3a", 0, 0, 0.4069], ["C", "3a", 0, 0, 0.4658], ["C", "3a", 0, 0, 0.5246], ["C", "3a", 0, 0, 0.5834], ["C", "3a", 0, 0, 0.6422], ["C", "3a", 0, 0, 0.701], ["C", "3a", 0, 0, 0.7794], ["C", "3a", 0, 0, 0.8187], ["C", "3a", 0, 0, 0.8971], ["C", "3a", 0, 0, 0.9363]], "relaxed_in": "r²SCAN", "starting_structure": "a calculated one from the Materials Project"}, "values": {"mean_charges_e": {"Si": 2.88, "C": -2.88}, "mean_basin_volumes_Å3": {"Si": 4.3, "C": 16.4}}, "ground_state": {"method": "r²SCAN", "program": "our DFT code", "energy_above_hull_meV_per_atom": 0, "magnetic_order": "none"}, "notes_on_the_results": {"notes": ["The remaining notes are on the crystal's structure and ground state.", "One structure of this formula that might lie lower, SiC (a second form in space group R3m, with 98 atoms in its primitive cell), went uncalculated, so the energy above the hull may be too low."]}, "run_times": {"this_property": ["Our DFT code, r²SCAN single point with Bader charges (34 atoms, 169 k-points): 28 s on 16 vCPUs (AMD EPYC)."]}}